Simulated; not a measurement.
{"formula": "Sc2MgO", "space_group": "R-3m", "property": "orbital make-up of the electronic states", "method": {"name": "r²SCAN, with Löwdin's projections of the states", "program": "our DFT code", "known_error": "In our tests on 61 crystals, our DFT code and VASP agreed within 0.05 eV on a centre and 1 point on a share nine times in ten, but another choice of orbitals often changes a share by 10 to 60% of itself, and typically moves a centre by 0.1 eV, or by 0.3 for an early metal's d and 0.7 for a metal's p."}, "notes": ["Our DFT code projects the states on free atoms' orbitals, made orthogonal by Löwdin's method, and our own script averages over energy, so counts and shares are approximate.", "A shell's centre is the mean energy of the middle 80% of its filled states, over all its element's atoms, and its marks are the means around their 10% and 90% points. Its count includes its share of the bonds, so a formally empty shell has one too.", "What a shell has below the lowest energy that is counted, as in the 2s bands of N, O and F, is left out, so its count can be short.", "Energies are from the Fermi level, and states are counted down to −12 eV. A shell may have gaps between its marks, so its centre is a mean and needn't be a level. Weight in a distant band can pull a mark far out, and the centre too.", "Densities of states are of both spins, and are converged to about 5%, except beside narrow peaks and in dips. Those at the Fermi level are averaged over about 0.1 eV, so beside a steep edge they take in its tail.", "The rest of the states lies in shells that aren't named, such as most elements' outer s, or in no orbital, as between the atoms. Most metals' empty p shells aren't projected on, so their neighbours' counts and shares take in part of that weight.", "The d shell of Sc is wide enough to take in part of the neighbours' states, so its weight in the filled states and at the Fermi level can be too high."], "structure": {"cell": {"a": 3.229, "c": 22.915}, "sites": [["Sc", "6c", 0, 0, 0.2194], ["Mg", "3a", 0, 0, 0], ["O", "3b", 0, 0, 0.5]], "relaxed_in": "r²SCAN", "starting_structure": "a calculated one from the Alexandria database"}, "values": {"filled_shells": {"Sc 3d": {"electrons_per_atom": 1.9, "centre_eV": -1.75, "lower_mark_eV": -6.8, "upper_mark_eV": -0.2}, "O 2p": {"electrons_per_atom": 4.9, "centre_eV": -6.76, "lower_mark_eV": -7.4, "upper_mark_eV": -6.3}}, "states_at_the_fermi_level_per_eV_per_atom": 0.63, "mean_states_per_eV_per_atom_in_ranges_from_the_fermi_level": {"−1.5 to 0 eV": 0.63, "−0.3 to 0 eV": 0.59, "0 to 0.3 eV": 0.57, "0 to 1.5 eV": 0.58}, "shares_at_the_fermi_level_percent": {"Sc 3d": 71, "O 2p": 4, "the rest": 25}, "states_at_the_fermi_level_per_eV_per_atom_of_its_element": {"Sc 3d": 0.9, "O 2p": 0.1}}, "ground_state": {"method": "r²SCAN", "program": "our DFT code", "energy_above_hull_meV_per_atom": 60, "magnetic_order": "none"}, "notes_on_the_results": {"notes": ["Within 1.5 eV of the Fermi level the density of states, per eV and atom and averaged over about 0.1 eV, is highest (1.02) at −0.55 eV. It stays above half of that from −1.13 to +0.28 eV. Within 1.5 eV of the Fermi level it is lowest (0.30) at −1.40 eV."]}, "run_times": {"this_property": ["Our DFT code, r²SCAN single point with density of states (4 atoms, 13×13×13 k-mesh, 24×24×24 k-mesh for the density of states): 13 s on 16 vCPUs (AMD EPYC)."]}}